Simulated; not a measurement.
{"formula": "CeCuAl", "space_group": "P-62m", "property": "orbital make-up of the electronic states", "method": {"name": "r²SCAN, with Löwdin's projections of the states", "program": "our DFT code", "known_error": "In our tests on 61 crystals, our DFT code and VASP agreed within 0.05 eV on a centre and 1 point on a share nine times in ten, but another choice of orbitals often changes a share by 10 to 60% of itself, and typically moves a centre by 0.1 eV, or by 0.3 for an early metal's d and 0.7 for a metal's p."}, "notes": ["Our DFT code projects the states on free atoms' orbitals, made orthogonal by Löwdin's method, and our own script averages over energy, so counts and shares are approximate.", "A shell's centre is the mean energy of the middle 80% of its filled states, over all its element's atoms, and its marks are the means around their 10% and 90% points. Its count includes its share of the bonds, so a formally empty shell has one too.", "Energies are from the Fermi level, and states are counted down to −12 eV, or −17 for Ce 5d and Al 3p. A shell may have gaps between its marks, so its centre is a mean and needn't be a level. Weight in a distant band can pull a mark far out, and the centre too.", "Densities of states are of both spins, and are converged to about 5%, except beside narrow peaks and in dips. Those at the Fermi level are averaged over about 0.1 eV, so beside a steep edge they take in its tail.", "The rest of the states lies in shells that aren't named, such as most elements' outer s, or in no orbital, as between the atoms. Most metals' empty p shells aren't projected on, so their neighbours' counts and shares take in part of that weight.", "The d shell of Ce is wide enough to take in part of the neighbours' states, so its weight in the filled states and at the Fermi level can be too high.", "These states are calculated without spin–orbit coupling, which would split Ce 4f.", "The remaining notes are on the crystal's structure and ground state.", "r²SCAN leaves the 4f electron of trivalent Ce at the Fermi level, which can make an insulator a metal. A partly filled 4f shell has several states in r²SCAN, and a calculation can end in one that is up to 0.1 eV per atom above the lowest.", "r²SCAN can give a metal moments that are too large, or that the real one lacks, and can choose the wrong order."], "caution": "The crystal's structure or ground state is in some doubt; see the notes after the results.", "structure": {"cell": {"a": 7.035, "c": 4.231}, "sites": [["Ce", "3f", 0.4238, 0, 0], ["Cu", "1a", 0, 0, 0], ["Cu", "2d", "1/3", "2/3", 0.5], ["Al", "3g", 0.7701, 0, 0.5]], "relaxed_in": "r²SCAN", "starting_structure": "a calculated one from the Materials Project"}, "values": {"filled_shells": {"Ce 5d": {"electrons_per_atom": 2.5, "centre_eV": -2.15, "lower_mark_eV": -4.9, "upper_mark_eV": -0.3}, "Ce 4f": {"electrons_per_atom": 1.1, "centre_eV": -0.31, "lower_mark_eV": -1.7, "upper_mark_eV": -0.1}, "Cu 3d": {"electrons_per_atom": 9.6, "centre_eV": -3.54, "lower_mark_eV": -3.9, "upper_mark_eV": -3.0}, "Al 3p": {"electrons_per_atom": 2.3, "centre_eV": -2.39, "lower_mark_eV": -5.6, "upper_mark_eV": -0.5}}, "states_at_the_fermi_level_per_eV_per_atom": 0.96, "mean_states_per_eV_per_atom_in_ranges_from_the_fermi_level": {"−1.5 to 0 eV": 0.81, "−0.3 to 0 eV": 1.3, "0 to 0.3 eV": 0.71, "0 to 1.5 eV": 1.98}, "shares_at_the_fermi_level_percent": {"Ce 4f": 54, "Ce 5d": 26, "Al 3p": 10, "Cu 3d": 3, "the rest": 7}, "states_at_the_fermi_level_per_eV_per_atom_of_its_element": {"Ce 5d": 0.75, "Ce 4f": 1.55, "Cu 3d": 0.083, "Al 3p": 0.3}}, "ground_state": {"method": "r²SCAN", "program": "our DFT code", "energy_above_hull_meV_per_atom": 5, "magnetic_order": "antiferromagnetic"}, "notes_on_the_results": {"notes": ["Within 1.5 eV of the Fermi level the density of states, per eV and atom and averaged over about 0.1 eV, is highest (4.86) at the upper end of that range. Within 1.5 eV of the Fermi level it is lowest (0.58) at −0.95 eV.", "The remaining notes are on the crystal's structure and ground state.", "The crystal lies 5 meV per atom above another structure of this formula, one built by analogy with a form of CeAuAl, in space group Pnma.", "In its magnetic order, a distortion shifts atoms by up to 0.01 Å, which is averaged out in the structure that is given."]}, "run_times": {"this_property": ["Our DFT code, r²SCAN single point with density of states (18 atoms, 135 k-points, 960-point k-mesh for the density of states, spin-polarised): 12 min on 16 vCPUs (AMD EPYC)."]}}